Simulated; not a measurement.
{"film": "W", "face": "W(110)", "precursor": "WF6", "co_reactants": ["chd"], "abbreviations": {"chd": "1,3-cyclohexadiene, C6H8", "C6H6": "benzene, C6H6"}, "about": "A calculated cycle of thermal atomic layer deposition (ALD), in growth on one face of the film itself, so it says nothing of nucleation on another material. Its values are calculated, and use a measurement only where they say so. The precursor and the process may never have been tried, and volatility wasn't calculated. * marks an adsorbed species, (g) a gas and (s) a solid. Formulas show which atoms are joined, and no multiple bonds.", "caveat": "In rev-vdW-DF2's tests of this slab with Cl, CO and an adatom, a finer k-mesh than the energies' moved an energy of adsorption by up to 0.04 eV (2.1%), a wider cell (where the site was the same) by 0.010 eV (0.5%), and more held layers by 0.02 eV (0.8%), where the percentages are of those energies' mean size.", "series": ["Thermal ALD on W(110) with chd, in which the metal's precursor changes", "Thermal ALD on W(110) from WF6, in which the co-reactant changes", "Thermal ALD from WF6 and chd, in which the film or its face changes"], "conditions": "WF6 at 10 Pa for 2 s, then chd at 100 Pa for 10 s, each followed by 5 s in vacuum.", "method": {"slab": "The slab was cut from the crystal at rev-vdW-DF2's lattice (a = 3.172 Å), and is 6.7 Å thick, with its lowest 50% of atoms held.", "dft": "Plane-wave PAW DFT in our DFT code. Each adsorbed fragment and each step was calculated alone on a slab about 11 to 14 Å wide. Learned potentials proposed poses and paths, and rev-vdW-DF2 gave the structures and the adsorbates' harmonic vibrations. r²SCAN+rVV10, optB88-vdW and RPBE are single points on those. optB88-vdW is close kin to rev-vdW-DF2, so their agreement shows little. RPBE has no dispersion, and can leave a molecule unbound on those structures, which acts as a false barrier to its landing, so its kinetics means little for bulky precursors.", "network": "The steps were listed by rule: the loss of each ligand, the scissions of small fragments, chosen transfers of H and of ligands, and the ways to volatile products. A step outside that list may be faster. A metal complex or silane that any of our cycles doses is taken only in the pose in which it lands, even where a step makes it on the face. Some have a form that is lower by 0.2 to about 2 eV, so such a step can be far too slow. A larger ligand breaks down only by the one or two routes that a rough search with the learned potential PET-MAD found easiest, and takes H in one order. That choice matters: for one Ru precursor, adding other cycles' carbon fragments cut the growth 7 to 600 times, and the precursor's own deposition thousands of times.", "rates": "Harmonic transition-state theory, on the adsorbates' own modes less a saddle's lowest, with those under 50 cm⁻¹ raised to that, and ideal gases with their full entropy. There's no tunnelling, and equivalent paths count once. Diffusion and a molecule's landing in its adsorbed state are assumed to have no barrier. An atom joins or leaves a solid, with no barrier, as a bare adatom. On a flat face a lone one usually lies well above the solid, so the last ligand may leave more easily at a real step or island. A metal atom can also do so with one of the face's O, as at a kink, and in a further run with one halogen. Either can give etching, which may or may not be real. Where DFT's layers of a compound film's own elements, or of Al or Zn, gather into islands, atoms also pass straight between those and the solids, which can speed etching as well as growth, though a step's values are a lone adatom's. Other atoms first have to leave theirs.", "simulation": "Our own mean-field rate equations, with 15 sites a nm² and nothing fitted to measurements, ran from the clean face for up to 100 cycles. Residues can go on building up for thousands, so even a growth that isn't marked as still changing may later fall, or stop. By-products never return, one with a metal, Si or B but no C or H leaves no faster than its vapour pressure in that functional allows (where it isn't also a reactant, and the calculated solids and 100 Pa of O2 can make it up; RPBE's is often many powers of ten above the others', and can give false etching), and the face keeps its structure. In a cycle, residues stay on top and block the face, and a solid that their chemical potentials favour is only noted. The precursor was also run by itself, on the steps that all its cycles on this face share, and once more with its metal's carbides, nitrides, oxides and phosphides free to grow and one atomic layer of the film within reach. Any carbon of its own can also become graphite, with no barrier, in a third such run, and in no other. In those three its own O, and its N except on a nitride, are crowded as its other fragments are. No other solid has a surface of its own, so the model can miss the growth of an oxide that ends a real window. The cycles ended sooner only where they repeated exactly, or were very slow to integrate. Any others are marked as still changing if their deposit varied by over 5% plus 0.005 atoms a nm² in the last 30, unless they swing. A swing's mean can depend on the time steps. Bare foreign adatoms that are under 1e-20 a site name no solid, unless the face also holds islands of them, or bare carbon chains.", "crowding": "A fragment's binding weakens as in DFT's layers of it, or of one with the same two or more atoms other than H, and steeply beyond the densest, which a small cell can make too sharp for a large ligand. Any other, and NH3, is raised by the layer's spreading pressure times its van der Waals footprint, and if it's volatile by at most its binding. Any attraction in DFT's layers is left out, unless single atoms gather into islands. A gas with a calculated vapour pressure counts as volatile above 1e-4 Pa, a sharp switch that can itself start or stop the growth. Only this cycle's own layers lend their curves, so another cycle on this face may crowd the same fragment differently. A molecule that may lie on top of the layer takes almost no room, so one that evaporates slowly can pile up past a layer. A metal complex's saddle is raised as its reactants are, and any other by the mean of its two sides. There are no hydrogen bonds between unlike species, so NH3 and H2O are hindered too much. In 5678 of our rev-vdW-DF2 calculations of a fragment or a saddle in a layer of another, made after this rule was chosen, the mean rise was 0.52 eV, and 0.80 eV by this rule, whose mean error was 0.50 eV (77% of the rises' mean size). 40% of those layers were of O, CO, Cl or F, and 75% on pure metals. A full layer can jam, since a step's products need their whole size in it, which can give a false lack of growth. Growth can be very sensitive to those sizes: making one residue 7% smaller cut one cycle's a hundredfold, and giving fragments that differ only in H their own sizes, in place of one, moved some onsets by over 200 K, in several functionals alike. The model also assumes that H crowds only H, that bare metal atoms crowd only each other, that a co-reactant's own O, N, halogen, Si, B, Al or Zn species crowd only each other (but for O beside a halide or oxide precursor), and that all the rest crowd each other. In DFT's layers those groups do crowd each other. The assumption stands in for a real layer's defects and for reactions on top of it, so the groups' amounts can add up to more than a real face holds. One further run has a single group. Where a layer was calculated in two cells, and its lone fragment binds more strongly in the wider one than in the narrower, that gain is left out, as is any smaller repulsion."}, "checks_against_measurements": ["This model missed our pass mark against published processes (70% of each outcome right, and temperatures within 50 K, better than guessing their median and 75% in order). So did an earlier version, whose cases guided its changes. It ran at its own doses, on flat faces, and is fitted to no case, but wasn't built blind to any. Growth counted, self-limited or not, at any temperature that the paper tried, unless one foreign solid stayed favoured. The figures are rev-vdW-DF2's. Its new cases are too few for a pass. Of 6 processes that grew the metal, it grew it in 3, but all of those are just old cases with one more dose. In 6 that grew an oxide or a nitride, it grew no metal, but nothing else either. For 7 precursors, its temperatures of decomposition were a mean 219 K from the published ones (42% of the absolute temperature; +162 K with its sign), or 120 K (23%; +40 K) if their carbon can become graphite, against 85 K for guessing their median. Many of the published ones are only upper bounds, and one is disputed. On the old cases, which are no test of the changes, it grew the metal in 19 of the 24 that did (RPBE in 4, and rev-vdW-DF2 in 2 if every adsorbate crowds every other), and wrongly in 3 of the 11 that didn't. It was off by 78 K (16%; +58 K) in 18 lowest reported temperatures of growth, against 47 K for guessing, and by 267 K (50%; +255 K) in 8 of decomposition, or 126 K (24%; +37 K) with graphite, against 86 K. Temperatures outside 50 to 650 °C count as those ends, and without graphite 9 of the 15 precursors didn't decompose below 650 °C. Most of the processes that grew the metal burn the ligands of Ru, Rh or Ir, and none confirms the model's growth from a chloride, or of a silicide or an aluminide.", "The model also missed our pass mark on published processes for Co, Cu, Ni, Pt, W and four nitrides, with no silicide or aluminide among them. They were listed beforehand, but the model was then changed after runs on closely related cycles, and a few weren't calculated. In rev-vdW-DF2 it grew the metal in 13 of 15 that did (7 if every adsorbate crowds every other, and 4 in RPBE), though two of those were only a Cu precursor's own decomposition. The count stayed at 13 until more of nitrogen's steps were added, which made it 14, but that came after these results had been seen, so the gain is no test. It grew the metal in just 2 of 12 more that had been set aside as poorer tests. It grew a conducting nitride in 2 of 10 that did, and only from 450 °C. Of 28 that gave an oxide, another nitride or nothing, it wrongly grew the conductor in 11 (4 with that crowding), and nothing in 14. With O₂ or O₃ as the only co-reactant, all 12 processes of Co, Cu, Ni and W really gave oxides, but it gave the metal in 7. It was off by a mean 122 K (23% of the absolute temperature; +89 K with its sign) in 11 lowest reported temperatures of growth, most of all on the nitrides, against 79 K for guessing their median. In 11 temperatures of decomposition, many only bounds and none on Cu or Ni, it was off by 264 K (51%; +264 K), or 135 K (26%; +84 K) with graphite, against 66 K. Those figures count as 650 °C the 2 that didn't grow below that, and the 7 that didn't decompose (1 with graphite).", "Against the tabulated enthalpies of 26 whole reactions of 12 precursors (halides, carbonyls and RuO₄), for each molecule of precursor, the mean absolute error was 1.57 eV (47% of the mean size) in rev-vdW-DF2, 1.59 (47%) in r²SCAN+rVV10, 1.94 (57%) in optB88-vdW and 1.76 (52%) in RPBE. Every one was too far uphill in every method, so the methods' spread doesn't show this error. VASP repeated three of them in all but RPBE, and was a further 0.05 to 0.36 eV uphill (2% to 13% of the error). In rev-vdW-DF2, 93 differences between them of over 0.3 eV (5.1 on average) were 15% off, and 95% had the right sign. So rev-vdW-DF2 missed our pass mark (0.5 eV and 15%). For 3 that burn two precursors' ligands, the mean absolute error was 5.53 eV (8.9% of the mean size) in rev-vdW-DF2, 4.46 (7.1%) in r²SCAN+rVV10, 5.67 (9.1%) in optB88-vdW and 4.88 (7.8%) in RPBE. So rev-vdW-DF2 missed our pass mark (the same).", "Against 15 barriers of small molecules on Ru, Rh, Ir and NiAl, derived from measurements (three are those of functionals that match molecular beams, one of them RPBE), the mean absolute error was 0.41 eV (46% of the mean size) in rev-vdW-DF2, 0.50 (55%) in r²SCAN+rVV10, 0.35 (39%) in optB88-vdW and 0.16 (18%) in RPBE. On average rev-vdW-DF2 put the 7 from the gas 0.56 eV (77%) too low, the 5 splittings on the surface 0.29 eV (31%) too low and the 3 recombinations 0.28 eV (22%) too high. In rev-vdW-DF2, 29 differences between them of over 0.2 eV (0.87 on average) were 58% off, and 86% had the right sign. So rev-vdW-DF2 missed our pass mark (0.2 eV and 25%, with differences under 50% off and 85% right in sign). RPBE met it. Trends between faces are barely tested. No measured case had a halogen, a precursor or a large ligand, or was on Mo or a silicide.", "Against 9 binding energies of H, O and small molecules on Ru, Rh and Ir, derived from measurements, the mean absolute error was 0.33 eV (29% of the mean size) in rev-vdW-DF2, 0.49 (43%) in r²SCAN+rVV10, 0.33 (29%) in optB88-vdW and 0.29 (25%) in RPBE. In rev-vdW-DF2, all of them were too strong. RPBE's error is mostly that of NH₃ and two alkanes, which it binds too weakly or not at all. In rev-vdW-DF2, 7 differences between them of over 0.2 eV (0.61 on average) were 25% off, and 100% had the right sign. So rev-vdW-DF2 missed our pass mark (0.2 eV and 25%, with differences under 50% off and 85% right in sign). Trends between faces are barely tested. No measured case had a halogen, a precursor or a large ligand, or was on Mo or a compound."], "this_network": {"fragments": 50, "steps": {"with a saddle": 57, "with an estimated top": 4, "dropped, since a fragment of theirs falls apart by itself": 1}, "layers": 7}, "how_steps_are_given": "Each functional's list is the reaction energy and the barrier (electronic, in eV), and log10 of the rate constant per second at 200, 300 and 400 °C. All are for the bare face, and count from reactants that lie apart, so crowding changes them. A rate is the constant times each reactant's coverage, and a landing's is for one site at its dose's pressure. The bonds and the prefactor are rev-vdW-DF2's, and the prefactor goes with the electronic barrier at 300 °C. The lists of fastest steps rank only scissions, chosen transfers and desorption, and not additions or most other reverse steps, which may be faster.", "cycle": {"simulation": "rev-vdW-DF2's at 400 °C", "outcome": "no growth of W, with solid C favoured", "route": "A closed route for one unit of film, which doesn't run at any useful rate. It's pieced together from the commonest steps in any of that simulation's cycles, with a preference for taking up a co-reactant and for ordinary by-products.", "net": {"reaction": "WF6(g) + 3 chd(g) → W(s) + 3 C6H6(g) + 6 HF(g)", "electronic energy, and free energy at 200, 300 and 400 °C with each gas at 1 bar, in eV": {"rev-vdW-DF2": [2.19, -1.22, -1.88, -2.55], "r²SCAN+rVV10": [2.54, -0.87, -1.53, -2.2], "optB88-vdW": [2.56, -0.85, -1.51, -2.18], "RPBE": [1.69, -1.72, -2.38, -3.05]}, "agreement": "The functionals agree on the sign at 300 °C, where they differ by up to 0.87 eV, or 48% of its mean size.", "by_other_methods": {"about": "Enthalpy at 298 K, partly from measurement. The gases and the solid's free atoms are in each method, in Gaussians, with rev-vdW-DF2's vibrations. The atoms condense by their elements' measured enthalpies of sublimation (CRC Handbook, 2000), and a compound forms from its elements in rev-vdW-DF2. It has no spin–orbit coupling, whose lowering of a heavy atom would put deposition further downhill. No rate or simulation uses it. Against the tabulated enthalpies of 12 reductions of gaseous halides and oxides by H₂, the mean absolute error was 0.46 eV (20% of the mean size) in ωB97M-V, 0.55 (23%) in ωB97M(2) and 0.35 (15%) in CCSD(T). So ωB97M-V missed our pass mark (0.5 eV and 15%). On the 26 reactions by which the slabs' methods were checked, the mean absolute error was 0.72 eV (21% of the mean size) in ωB97M-V, 0.85 (25%) in ωB97M(2) and 0.32 (9.4%) in CCSD(T). On the 3 that burn ligands, the mean absolute error was 1.68 eV (2.7% of the mean size) in ωB97M-V, 1.68 (2.7%) in ωB97M(2) and 0.32 (2.1%) in CCSD(T) (on the 1 that gave a value). No scored case had Rh or Ir.", "enthalpy_at_25_°C_eV": {"CCSD(T)": 1.09, "ωB97M-V": 1.07, "ωB97M(2)": 1.45}}}, "doses": [{"dose": "WF6", "sum": "WF6(g) → W(s) + 6 F*", "steps": [{"step": "WF6(g) → WF6*", "rev-vdW-DF2": [-1.14, 0.0, 3.7, 3.6, 3.6], "r²SCAN+rVV10": [-1.62, 0.0, 3.7, 3.6, 3.6], "optB88-vdW": [-1.32, 0.0, 3.7, 3.6, 3.6], "RPBE": [-0.17, 0.0, 2.7, 2.5, 2.5]}, {"step": "WF6* → WF5* + F*", "rev-vdW-DF2": [-1.99, 0.0, 13.0, 13.1, 13.1], "r²SCAN+rVV10": [-2.14, 0.0, 13.0, 13.1, 13.1], "optB88-vdW": [-1.86, 0.0, 13.0, 13.1, 13.1], "RPBE": [-1.49, 0.0, 12.4, 12.1, 12.0], "bonds_at_the_saddle": "W–F 2.18 Å", "log10_prefactor": 13.1}, {"step": "WF5* → WF4* + F*", "rev-vdW-DF2": [-0.54, 0.29, 9.2, 9.8, 10.1], "r²SCAN+rVV10": [-0.55, 0.28, 9.3, 9.9, 10.2], "optB88-vdW": [-0.55, 0.28, 9.3, 9.9, 10.2], "RPBE": [-0.55, 0.35, 8.5, 9.2, 9.6], "bonds_at_the_saddle": "W–F 2.09 Å", "log10_prefactor": 12.3}, {"step": "WF4* → WF3* + F*", "rev-vdW-DF2": [-0.26, 0.67, 5.8, 7.1, 7.9], "r²SCAN+rVV10": [-0.26, 0.74, 5.1, 6.5, 7.4], "optB88-vdW": [-0.24, 0.67, 5.8, 7.1, 7.9], "RPBE": [-0.27, 0.73, 5.3, 6.6, 7.5], "bonds_at_the_saddle": "W–F 2.48 Å", "log10_prefactor": 13.0}, {"step": "WF3* → WF2* + F*", "rev-vdW-DF2": [-0.03, 0.67, 6.2, 7.4, 8.3], "r²SCAN+rVV10": [-0.02, 0.72, 5.6, 6.9, 7.9], "optB88-vdW": [-0.03, 0.66, 6.3, 7.5, 8.4], "RPBE": [0.12, 0.59, 7.0, 8.1, 8.8], "bonds_at_the_saddle": "W–F 2.92 Å", "log10_prefactor": 13.3}, {"step": "WF2* → WF* + F*", "rev-vdW-DF2": [0.23, 0.71, 5.9, 7.2, 8.1], "r²SCAN+rVV10": [0.23, 0.79, 5.0, 6.5, 7.5], "optB88-vdW": [0.23, 0.71, 5.9, 7.2, 8.2], "RPBE": [0.08, 0.51, 8.1, 9.0, 9.7], "bonds_at_the_saddle": "W–F 2.59 Å", "log10_prefactor": 13.5}, {"step": "WF* → W* + F*", "rev-vdW-DF2": [0.62, 0.96, 2.4, 4.1, 5.4], "r²SCAN+rVV10": [0.65, 1.06, 1.3, 3.2, 4.6], "optB88-vdW": [0.61, 0.93, 2.6, 4.4, 5.6], "RPBE": [0.86, 1.13, 0.5, 2.6, 4.1], "bonds_at_the_saddle": "W–F 3.23 Å", "log10_prefactor": 12.5}, {"step": "W* → W(s)", "reaction_energy_eV": {"rev-vdW-DF2": -1.3, "r²SCAN+rVV10": -1.36, "optB88-vdW": -1.22, "RPBE": -1.2}}]}, {"dose": "chd", "sum": "3 chd(g) + 6 F* → 3 C6H6(g) + 6 HF(g)", "steps": [{"step": "chd(g) → chd*", "times": "3", "rev-vdW-DF2": [-2.73, 0.0, 5.0, 4.9, 4.9], "r²SCAN+rVV10": [-3.2, 0.0, 5.0, 4.9, 4.9], "optB88-vdW": [-2.49, 0.0, 5.0, 4.9, 4.9], "RPBE": [-1.13, 0.0, 5.0, 4.9, 4.9]}, {"step": "chd* → cyclo[CH2CHCHCHCHCH]* + H*", "times": "3", "rev-vdW-DF2": [-0.61, 0.22, 11.7, 12.0, 12.2], "r²SCAN+rVV10": [-0.75, 0.26, 11.3, 11.7, 12.0], "optB88-vdW": [-0.53, 0.22, 11.7, 12.0, 12.3], "RPBE": [-0.51, 0.22, 11.7, 12.0, 12.3], "bonds_at_the_saddle": "C–H 1.48 Å", "log10_prefactor": 14.0}, {"step": "cyclo[CH2CHCHCHCHCH]* → C6H6* + H*", "times": "3", "rev-vdW-DF2": [-0.84, 0.08, 13.0, 13.0, 13.0], "r²SCAN+rVV10": [-0.91, 0.09, 12.9, 12.9, 13.0], "optB88-vdW": [-0.87, 0.1, 12.7, 12.8, 12.9], "RPBE": [-0.86, 0.09, 12.9, 12.9, 13.0], "bonds_at_the_saddle": "C–H 1.42 Å", "log10_prefactor": 13.7}, {"step": "C6H6* → C6H6(g)", "times": "3", "rev-vdW-DF2": [2.53, 2.53, -10.4, -5.7, -2.4], "r²SCAN+rVV10": [2.95, 2.95, -14.9, -9.3, -5.5], "optB88-vdW": [2.29, 2.29, -7.8, -3.5, -0.6], "RPBE": [0.97, 0.97, 6.2, 8.0, 9.3], "log10_prefactor": 16.6}, {"step": "F* + H* → HF*", "times": "6", "rev-vdW-DF2": [1.61, 1.69, -4.2, -1.1, 1.1], "r²SCAN+rVV10": [1.81, 1.89, -6.3, -2.8, -0.4], "optB88-vdW": [1.64, 1.74, -4.6, -1.5, 0.8], "RPBE": [1.44, 1.58, -3.0, -0.1, 2.0], "bonds_at_the_saddle": "F–H 1.15 Å", "log10_prefactor": 13.8}, {"step": "HF* → HF(g)", "times": "6", "rev-vdW-DF2": [0.31, 0.31, 11.0, 11.5, 11.8], "r²SCAN+rVV10": [0.41, 0.41, 9.9, 10.6, 11.1], "optB88-vdW": [0.31, 0.31, 11.0, 11.5, 11.8], "RPBE": [0.04, 0.04, 13.0, 13.1, 13.1], "log10_prefactor": 14.2}]}]}, "competing_reactions": {"fastest_steps_of_each_reactant_and_ligand": {"WF6*": [{"step": "WF6* → WF5* + F*", "values": "as above"}, {"step": "WF6* + H* → WF5* + HF*", "note": "Its top isn't a converged saddle, but is held where a learned potential's was. In DFT further bonds parted beyond its top.", "rev-vdW-DF2": [-0.37, 4.4, 5.8, 6.9], "r²SCAN+rVV10": [-0.33, 0.83, 3.8, 5.4, 6.5], "optB88-vdW": [-0.22, 4.4, 5.9, 6.9], "RPBE": [-0.05, 0.65, 5.7, 6.9, 7.8], "log10_prefactor": 12.6}, {"step": "WF6* → WF6(g)", "rev-vdW-DF2": [1.14, 1.14, 3.7, 5.6, 7.0], "r²SCAN+rVV10": [1.62, 1.62, -1.5, 1.4, 3.4], "optB88-vdW": [1.32, 1.32, 1.8, 4.1, 5.7], "RPBE": [0.17, 0.17, 13.0, 13.1, 13.1], "log10_prefactor": 15.7}], "chd*": [{"step": "chd* → cyclo[CH2CHCHCHCHCH]* + H*", "values": "as above"}, {"step": "chd* → chd(g)", "rev-vdW-DF2": [2.73, 2.73, -11.1, -6.0, -2.4], "r²SCAN+rVV10": [3.2, 3.2, -16.1, -10.1, -5.9], "optB88-vdW": [2.49, 2.49, -8.6, -3.9, -0.6], "RPBE": [1.13, 1.13, 5.9, 8.1, 9.6], "log10_prefactor": 18.0}]}, "the_precursor_alone": {"about": "One dose and purge of the precursor on the clean face at 400 °C, in rev-vdW-DF2's simulation.", "gases_given_off_less_taken_up_per_nm2": {"WF6(g)": -2.4, "WF5(g)": 0.21}, "left_on_each_nm2": {"F*": 13}, "doubt": "For its gases to leave at 400 °C, the model's crowding has to weaken their binding: WF5's by at least 1.1 eV. On a real face they may stay, or react in another way.", "one_of_its_routes": "WF6(g) → W(s) + 6 F*", "steps": [{"step": "WF6(g) → WF6*", "values": "as above"}, {"step": "WF6* → WF5* + F*", "values": "as above"}, {"step": "WF5* → WF4* + F*", "values": "as above"}, {"step": "WF4* → WF3* + F*", "values": "as above"}, {"step": "WF3* → WF2* + F*", "values": "as above"}, {"step": "WF2* → WF* + F*", "values": "as above"}, {"step": "WF* → W* + F*", "values": "as above"}, {"step": "W* → W(s)", "values": "as above"}]}, "by_thermodynamics": {"about": "Each reactant's most favourable overall reaction by itself or with the film, whatever its rate, among the calculated solids and this network's gases, by rev-vdW-DF2's free energy at 300 °C.", "WF6": "none", "chd": {"reaction": "6 W(s) + chd(g) → 6 WC(s) + 4 H2(g)", "electronic energy, and free energy at 200, 300 and 400 °C with each gas at 1 bar, in eV": {"rev-vdW-DF2": [-3.24, -5.51, -5.78, -6.07], "r²SCAN+rVV10": [-2.88, -5.15, -5.43, -5.71], "optB88-vdW": [-2.98, -5.25, -5.52, -5.81], "RPBE": [-1.02, -3.29, -3.57, -3.85]}, "agreement": "The functionals agree on the sign at 300 °C, where they differ by up to 2.21 eV, or 44% of its mean size."}}, "decomposition_in_the_gas": {"method": "Single points in Gaussian bases in our DFT code, on PBE0-D3(BJ) structures, for the single steps that a search with the learned potential OrbMol-v2 found likeliest. Saddles have transition-state theory's rates, and bonds that break without one a ceiling, from rejoining at every collision. The rates are for 10 Pa of the vapour in 100 Pa of N2, and are forward ones alone, so less is lost where the products rejoin. Surfaces, chains and routes of several steps aren't counted, and can be far faster. Against 5 measured rates of silanes' and aluminium alkyls' eliminations at high pressure, the rates were off by a mean factor of 18.1 in ωB97M-V, 19.8 in PBE0-D3(BJ) and 86.0 in r²SCAN-D4. As free-energy barriers, in ωB97M-V, 8 differences between them of over 0.2 eV (0.68 on average) were 29% off, and 100% had the right sign. So ωB97M-V missed our pass mark (tenfold, with differences under 50% off and 85% right in sign). No transition metal's rate was checked, nor the slowing at low pressure. These rates aren't in the simulation.", "WF6": {"fastest_at_400_°C": "WF6 → WF5 + F", "log10 of a ceiling on the calculated channels' forward rate per second at 200, 300 and 400 °C": {"ωB97M-V": [-33.5, -24.4, -18.0], "PBE0-D3(BJ)": [-33.9, -24.7, -18.2], "r²SCAN-D4": [-38.8, -28.7, -21.6], "ωB97M(2)": [-34.9, -25.5, -18.9], "CCSD(T)": [-35.2, -25.7, -19.1]}}, "chd": {"fastest_at_400_°C": "chd → cyclo[CH2CHCHCHCHCH] + H", "doubts": ["A molecule with a ring or a multiple bond often falls apart fastest by a shift of hydrogen, a retro-ene step or its ring's opening, which the total lacks."], "log10 of a ceiling on the calculated channels' forward rate per second at 200, 300 and 400 °C": {"ωB97M-V": [-17.9, -11.9, -7.6], "PBE0-D3(BJ)": [-15.8, -10.2, -6.2], "r²SCAN-D4": [-14.8, -9.3, -5.4], "ωB97M(2)": [-18.4, -12.3, -7.9], "CCSD(T)": [-18.5, -12.3, -8.0]}}}}, "simulated_growth": {"about": "Simulated every 25 °C. Growth is the metal's atoms a nm² in the last cycle, and counts from 0.15. It's unlimited, as in chemical vapour deposition, if it's over 30 or if a dose of the precursor by itself still deposits over a quarter as much after 200 to 1,900 s of it, on the shared steps, which lack any traps or routes that this cycle's add. That deposit may then still be changing, by tenfold or more. What one reactant deposits otherwise is named at about that share, and etching is a net loss of the metal. Such rates assume an endless supply of gas. Self-limited growth needn't be saturated, since the cycle may clear the residues that stop a reactant by itself. A window is where growth is self-limited, the metal's share of the deposit is within 9 at.% of the film's, the precursor doesn't go on depositing with its residues, and no foreign solid is named. One is named only if it's favoured at the end of every dose (in unlimited growth, of the precursor's), among the elements and the incomplete set of compounds, nearly all binary, that were calculated. The face also has to hold over one atom a nm² of each of its foreign elements, even if only in whole ligands, so a solid may be favoured within a window too. Of several, the one that gains most for each of its atoms is named, though another may be more stable. All four functionals put every checked deposition from a halide, a carbonyl or RuO4 too far uphill, by about half of its enthalpy's mean size, so a lack of growth, or etching, may be false even where they agree.", "doubt": "Up to 400 °C the film is etched as WF5 in only some functionals (375 to 400 °C in RPBE), so that may be their error.", "rev-vdW-DF2": {"outcomes": {"50 to 175 °C": "no growth of W, with solid WC favoured", "200 to 400 °C": "no growth of W, with solid C favoured", "425 to 650 °C": "no growth of W, with solid WC favoured"}, "°C": [100, 150, 200, 250, 300, 350, 400], "W in a cycle": [0, 0, 0, 0, 0, 0, 0], "W from the precursor alone": [0, 0, 0, 0.028, 0.01, 0, 0], "at_400_°C_where_the_cycles_give_no_growth": {"left_on_each_nm2": {"C2*": 7.0}}}, "r²SCAN+rVV10": {"outcomes": {"50 to 200 °C": "no growth of W, with solid WC favoured", "225 to 575 °C": "no growth of W, with solid C favoured", "600 to 650 °C": "no growth of W"}, "°C": [100, 150, 200, 250, 300, 350, 400], "W in a cycle": [0, 0, 0, 0, 0, 0, 0], "W from the precursor alone": [0, 0, 0, 0, 0.016, 0, 0], "at_400_°C_where_the_cycles_give_no_growth": {"left_on_each_nm2": {"C2*": 6.7, "CHCCHCHCCH*": 0.2}}}, "optB88-vdW": {"outcomes": {"50 to 100 °C": "no growth of W", "125 to 175 °C": "no growth of W, with solid WC favoured", "200 to 625 °C": "no growth of W, with solid C favoured", "650 °C": "no growth of W, with solid WC favoured"}, "°C": [100, 150, 200, 250, 300, 350, 400], "W in a cycle": [0, 0, 0, 0, 0, 0, 0], "W from the precursor alone": [0, 0, 0, 0.028, 0, 0, 0], "at_400_°C_where_the_cycles_give_no_growth": {"left_on_each_nm2": {"C2*": 7.0, "F*": 0.069}}}, "RPBE": {"outcomes": {"50 to 225 °C": "no growth of W", "250 to 350 °C": "no growth of W, with solid WC favoured", "375 to 650 °C": "etching, with solid WC favoured"}, "°C": [100, 150, 200, 250, 300, 350, 400], "W in a cycle": [0, 0, 0.14, 0, 0.011, -0.078, -0.64], "W from the precursor alone": [0, 0, 0.0093, 0.0079, -0.041, -0.28, -1.3], "still_changing_in_the_last_cycle": "200 to 225 °C", "earlier_cycles_that_did_grow_where_the_last_doesn't,_if_ten_or_more": {"200 °C": 74, "225 °C": 37}, "at_350_°C_where_the_cycles_give_no_growth": {"left_on_each_nm2": {"C2*": 3.5, "F*": 0.1}}}, "rev-vdW-DF2, if every adsorbate crowds every other": {"50 to 125 °C": "no growth of W", "150 to 250 °C": "no growth of W, with solid WC favoured", "275 to 650 °C": "no growth of W, with solid C favoured"}, "rev-vdW-DF2, if a metal atom can join or leave the film with one halogen, as at a kink": {"50 to 200 °C": "no growth of W, with solid WC favoured", "225 to 400 °C": "no growth of W, with solid C favoured", "425 to 650 °C": "no growth of W, with solid WC favoured"}}, "one_simulated_cycle": {"about": "Cycle 100 of rev-vdW-DF2's simulation at 400 °C, on each nm². Only the largest amounts are given.", "doses": [{"dose": "WF6", "gases_given_off_less_taken_up": {}, "left_after_its_purge": {"C2*": 7.0}}, {"dose": "chd", "gases_given_off_less_taken_up": {}, "left_after_its_purge": {"C2*": 7.0}}]}, "simulated_window_up_to_400_°C": {"rev-vdW-DF2": "none", "r²SCAN+rVV10": "none", "optB88-vdW": "none", "RPBE": "none", "agreement": "No functional has one.", "rev-vdW-DF2, if every adsorbate crowds every other": "none", "rev-vdW-DF2, if a metal atom can join or leave the film with one halogen, as at a kink": "none"}}